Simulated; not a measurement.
{"formula": "MnIr5Ga4", "space_group": "P4/mmm", "property": "relaxed structure and formation energy", "method": {"name": "r²SCAN", "program": "our DFT code", "known_error": "On magnetic metals in our tests, it missed measured formation enthalpies by 0.08 eV per atom and volumes by 2% on average. Its competing phases and elements may have used any of our builds. Put on one zero, their energies agreed within 0.13 meV per atom in nine of ten, but about one magnetic run in fifty ended in another state."}, "notes": ["A learned potential took the relaxation's first steps, and DFT finished it. No distortion of lower symmetry was looked for, except any that an order of spins or orbitals brings, so the crystal may be unstable against one.", "The values with spin–orbit coupling rest on a further run, with no atom moved and the spins started along c. All the others leave it out. In our tests on six compounds, our DFT code and VASP differed by 0.01 eV per atom on average in the coupling's effect on the formation energy.", "The hull is built from a list of measured and predicted phases of these elements, in the same method. Most of those were relaxed by a learned potential and then loosely by DFT, which in a few left the potential's cell as it was.", "In our tests the cohesive energies of 22 transition metals missed by 0.4 eV per atom on average, and a compound carries its elements' errors in proportion.", "The states at the Fermi level are averaged over about 0.1 eV.", "A label such as Ir1 counts that element's sites, in the structure's order.", "The formation energy is relative to antiferromagnetic δ-Mn (lower in r²SCAN than its usual form), fcc Ir and α-Ga.", "Our list of phases has no other structure of this formula, so none was compared.", "r²SCAN can give a metal moments that are too large, or that the real one lacks, and can choose the wrong order."], "values": {"formation_energy_eV_per_atom": -0.46, "energy_above_hull_meV_per_atom": 22, "cohesive_energy_eV_per_atom": 5.48, "band_gap_eV": 0.0, "states_at_fermi_level_per_eV_per_atom": 0.17, "unenhanced_sommerfeld_coefficient_mJ_per_K2_per_mol_of_atoms": 0.41, "density_g_per_cm3": 15.47, "volume_Å3_per_atom": 13.9, "magnetic_order": "antiferromagnetic", "kind_of_order_is_decided_in_this_method": true, "net_moment_μB_per_formula_unit": 0.0, "formation_energy_with_spin_orbit_eV_per_atom": -0.435, "band_gap_with_spin_orbit_eV": 0.0, "states_at_fermi_level_with_spin_orbit_per_eV_per_atom": 0.17, "dimensions_of_bonding": 3, "is_polar": false, "nearest_neighbours_Å": {"Ir–Ga": 2.57, "Mn–Ir": 2.66}, "neighbours": {"Mn": "8 Ir at 2.66 Å, 2 Ga at 2.98 Å and 4 Mn at 3.03 Å", "Ir1": "8 Ga at 2.63 Å and 6 Ir (2 at 2.99 and 4 at 3.03 Å)", "Ir2": "4 Ga at 2.57 Å, 4 Mn at 2.66 Å and 5 Ir (1 at 2.98 and 4 at 3.03 Å)", "Ir3": "8 Ga (4 at 2.60 and 4 at 2.66 Å) and 6 Ir (1 at 2.98, 1 at 2.99 and 4 at 3.03 Å)", "Ga1": "8 Ir (4 at 2.57 and 4 at 2.66 Å), 1 Mn at 2.98 Å and 5 Ga (4 at 3.03 and 1 at 3.05 Å)", "Ga2": "8 Ir (4 at 2.60 and 4 at 2.63 Å) and 6 Ga (4 at 3.03, 1 at 3.04 and 1 at 3.05 Å)"}, "lowest_mixture_of_other_formulas": [{"formula": "MnIr6Ga5", "space_group": "Immm", "share_of_atoms": 0.6, "formation_energy_eV_per_atom": -0.478, "structure_is_from": "Alexandria"}, {"formula": "MnIr4Ga3", "space_group": "I4/mmm", "share_of_atoms": 0.4, "formation_energy_eV_per_atom": -0.489, "structure_is_by_analogy": true}], "energy_above_that_mixture_meV_per_atom": 22}, "structure": {"cell": {"a": 3.034, "c": 15.102}, "sites": [["Mn", "1a", 0, 0, 0], ["Ir", "1d", 0.5, 0.5, 0.5], ["Ir", "2h", 0.5, 0.5, 0.1043], ["Ir", "2h", 0.5, 0.5, 0.3017], ["Ga", "2g", 0, 0, 0.1974], ["Ga", "2g", 0, 0, 0.3994]], "relaxed_in": "r²SCAN", "before_relaxation": {"source": "a calculated one from the Alexandria database", "space_group": "P4/mmm", "cell": {"a": 3.06, "c": 15.264}, "sites": [["Mn", "1a", 0, 0, 0], ["Ir", "1d", 0.5, 0.5, 0.5], ["Ir", "2h", 0.5, 0.5, 0.1022], ["Ir", "2h", 0.5, 0.5, 0.3005], ["Ga", "2g", 0, 0, 0.1967], ["Ga", "2g", 0, 0, 0.3992]]}}, "notes_on_the_results": {"notes": ["Its electrons could fill whole bands, but these overlap the next by at least 1.71 eV."]}, "run_times": {"relaxation_and_ground_state": ["The learned potential PET-OMat, first guess at the structure, which DFT may not use (10 atoms): 9 s on 4 vCPUs (Intel Xeon).", "Our DFT code, r²SCAN single point, 6 runs (10 atoms, spin-polarised): from 13 s (64 k-points) to 22 s (512 k-points, light settings) on 4 vCPUs (AMD EPYC), summing to 1.7 min.", "Our DFT code, r²SCAN single point, 8 runs (spin-polarised): from 11 s (20 atoms, 162 k-points, light settings) to 61 s (40 atoms, 128 k-points, light settings) on 16 vCPUs, summing to 3.0 min.", "Our DFT code, r²SCAN relaxation (10 atoms, 288 k-points, spin-polarised, 5 steps): 15 s on 16 vCPUs (AMD EPYC).", "Our DFT code, r²SCAN single point (20 atoms, 324 k-points, spin-polarised): 15 min on 16 vCPUs (AMD EPYC).", "Our DFT code, r²SCAN single point with band energies (20 atoms, 338 k-points, bands at 120 k-points, spin-polarised): 45 s on 16 vCPUs (AMD EPYC).", "Our DFT code, r²SCAN single point with density of states (20 atoms, 98 k-points, 784-point k-mesh for the density of states, spin-polarised): 33 s on 16 vCPUs (AMD EPYC).", "Our DFT code, r²SCAN+SOC single point with density of states (20 atoms, 98 k-points, 784-point k-mesh for the density of states): 2.1 min on 16 vCPUs (AMD EPYC).", "Together these used 5.8 vCPU-hours."]}}